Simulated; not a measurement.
{"formula": "NiSb2F12", "space_group": "P-1", "property": "lattice thermal conductivity", "of": {"temperature_K": 300}, "method": {"name": "the phonons' Boltzmann equation with three-phonon, four-phonon and isotope scattering but none by spins, and wave-like tunnelling between branches, on forces from r²SCAN+U+rVV10", "program": "The DFT code, phono3py 4.13 and FourPhonon 1.3, with our own scripts for the force constants", "known_error": "In our test of r²SCAN+rVV10 near 300 K on 14 crystals of layers or chains, and none of molecules, it was typically a factor of 1.4 from the measured value, and mostly too high. None of those was a metal or a magnet, or held hydrogen."}, "notes": ["The crystal is taken as perfectly ordered, and any mixing of its elements on one kind of site, as in a solid solution, would usually lower the conductivity, and greatly if their masses differ widely.", "The conductivity is a mean over directions, for the perfect lattice as it is at 0 K, whether or not that survives to this temperature.", "The force constants were fitted to the forces in 70 randomly displaced supercells, with Born charges found by perturbation theory with PBEsol+U, on the crystal as relaxed in that, with a U of 6.2 eV on Ni.", "The forces are those of the antiferromagnetic state that was calculated, at 0 K. Heat that the spins carry is left out, and so is their scattering of phonons. That scattering would lower the lattice's part, above all where the spins are disordered. In our test at 300 K, MnF₂, MnO and MnTe, and NiO and Fe₂O₃ with a U, came out at 0.7 to 1.4 times their measured conductivities, but Cr₂O₃ at 3.4 times.", "The strongest bonds set the cubic forces' share, which says little of a loosely held atom.", "The carriers' medians are weighted by the heat that each mode carries, and that of the free path needn't be the product of the other two. These medians follow whichever modes still carry the heat, so more scattering can raise them.", "Branches are counted from the lowest at each wavevector.", "The phonons' mesh has 495 wavevectors, and a listed mode's share of the heat is that of all its equivalent wavevectors together. The modes nearest Γ also stand for the longer waves that the mesh misses, so their shares, and those of the lowest frequencies, depend on the mesh. The four-phonon rates are sampled at random, so the lifetime and share of a mode that is scattered mostly that way can be far off.", "Tunnelling between branches is in the conductivity, and is left out of the shares of the heat and of the medians.", "An element's sites are numbered in the order in which the structure lists them.", "The heat capacity and the diffusivity too are the vibrations' alone.", "Wavevectors q are in the reciprocal axes of the conventional cell.", "The values leave out spin–orbit coupling.", "The remaining notes are on the crystal's structure and ground state.", "In our tests on five chlorides and bromides, the gap in r²SCAN with a U was up to 1.5 eV too narrow. We have tested no fluoride, whose gap may be several eV too narrow.", "r²SCAN+U+rVV10 can choose the wrong magnetic order, or give one to a crystal that really has none."], "caution": "Some of these results are doubtful; see the notes after them.", "structure": {"cell": {"a": 4.903, "b": 5.337, "c": 8.485, "alpha": 74.49, "beta": 89.78, "gamma": 62.97}, "sites": [["Ni", "1a", 0, 0, 0], ["Sb", "2i", 0.2624, 0.511, 0.7343], ["F", "2i", -0.0019, 0.7331, 0.8727], ["F", "2i", 0.0371, 0.2588, 0.4479], ["F", "2i", 0.0665, 0.2615, 0.8018], ["F", "2i", 0.4585, 0.7454, 0.0594], ["F", "2i", 0.4545, 0.7465, 0.7143], ["F", "2i", 0.4595, 0.7462, 0.3692]], "relaxed_in": "r²SCAN+U+rVV10 (U = 2.4 eV on Ni)", "starting_structure": "a guess, made by putting other elements into another crystal's structure, and relaxing or resizing it with learned potentials"}, "values": {"conductivity_W_per_m_K": 1.9, "conductivity_by_axis_W_per_m_K": {"a": null, "b": null, "c": null}, "principal_conductivities_W_per_m_K": [null, null, 2.5], "isotopically_pure_conductivity_W_per_m_K": 1.9, "conductivity_in_100_nm_grains_W_per_m_K": 1.6, "frequency_below_which_heat_is_carried_in_100_nm_grains_cm-1": {"50%": 53, "90%": 220}, "percent_of_heat_by_the_lowest_three_branches_in_100_nm_grains": 73, "lattice_thermal_diffusivity_mm2_per_s": 0.71, "isochoric_heat_capacity_MJ_per_m3_K": 2.65, "heat_carriers": {"median_free_path_nm": 11, "median_speed_km_per_s": 1.9, "median_lifetime_ps": 5.6, "percent_of_heat_capacity_that_carries_half_the_heat": 1.3}, "frequency_below_which_heat_is_carried_cm-1": {"50%": 48, "90%": 198}, "percent_of_heat_by_frequency_cm-1": {"0 to 50": 53, "50 to 100": 31, "100 to 150": 3, "150 to 200": 3, "200 to 250": 4, "250 to 300": 2, "over 300": 4}, "percent_of_heat_by_branch": {"1": 23, "2": 29, "3": 25, "4": 3, "5": 2, "6": 1, "7 to 45": 16}, "modes_that_carry_the_most_heat": [{"branch": 3, "at": "q = (0, 1/9, 0)", "equivalent_wavevectors": 2, "frequency_cm-1": 32, "speed_km_per_s": 3.8, "lifetime_ps": 19, "percent_of_heat": 2.6}, {"branch": 3, "at": "q = (1/11, 1/9, 0)", "equivalent_wavevectors": 2, "frequency_cm-1": 29, "speed_km_per_s": 3.7, "lifetime_ps": 17, "percent_of_heat": 2.2}, {"branch": 3, "at": "q = (1/11, 0, 0)", "equivalent_wavevectors": 2, "frequency_cm-1": 24, "speed_km_per_s": 3.4, "lifetime_ps": 17, "percent_of_heat": 1.8}, {"branch": 2, "at": "q = (1/11, 0, 0)", "equivalent_wavevectors": 2, "frequency_cm-1": 16, "speed_km_per_s": 2.3, "lifetime_ps": 36, "percent_of_heat": 1.7}, {"branch": 2, "at": "q = (1/11, 1/9, 0)", "equivalent_wavevectors": 2, "frequency_cm-1": 18, "speed_km_per_s": 2.4, "lifetime_ps": 30, "percent_of_heat": 1.7}, {"branch": 2, "at": "q = (0, 1/9, 0)", "equivalent_wavevectors": 2, "frequency_cm-1": 18, "speed_km_per_s": 2.3, "lifetime_ps": 30, "percent_of_heat": 1.5}, {"branch": 1, "at": "q = (1/11, 0, 0)", "equivalent_wavevectors": 2, "frequency_cm-1": 15, "speed_km_per_s": 2.2, "lifetime_ps": 29, "percent_of_heat": 1.2}, {"branch": 3, "at": "q = (0, 1/9, 1/5)", "equivalent_wavevectors": 2, "frequency_cm-1": 37, "speed_km_per_s": 3.6, "lifetime_ps": 9.2, "percent_of_heat": 1.2}], "heat_capacity_weighted_anharmonic_linewidth_percent_of_frequency": 2.8, "cubic_forces_at_classical_thermal_displacements_percent_of_harmonic": 17, "four_phonon_percent_of_heat_carrying_phonons_scattering": 16, "tunnelling_percent_of_conductivity": 13}, "ground_state": {"method": "r²SCAN+U+rVV10", "program": "dft", "energy_above_hull_meV_per_atom": 0, "magnetic_order": "antiferromagnetic"}, "notes_on_the_results": {"notes": ["The direction of the lowest principal value lies 2° from the normal to a and b.", "The lowest value by direction isn't settled, since much of it is tunnelling between modes, which this method overestimates across weakly bound layers or chains. So only the highest counts as a value.", "The conductivity would be 21% higher without four-phonon scattering, and 1% lower in the relaxation-time approximation.", "Our own correction for the longest sound waves, which phono3py's mesh samples poorly, gives 11% of the conductivity.", "The grains' walls are taken to scatter every phonon. The conductivity in grains includes 0.25 W/(m K) of tunnelling, which was calculated again with the walls' scattering added to the modes' widths.", "Tunnelling isn't calculated again for the mean values without four-phonon scattering and with one isotope of each element, but is held at 0.25 W/(m K).", "By the fitted force constants, the lowest optical mode at Γ is 81 cm⁻¹, with 53% of its kinetic energy on F (21% on F5) and 47% on Sb; and the lowest mode of the waves that double the cell, at q = (0, 0, 1/2), is 32 cm⁻¹, moving the atoms mostly along a, with 45% of its kinetic energy on Sb, 41% on F (11% on F4) and 13% on Ni. Under 40 cm⁻¹ the fit can be off by tens of cm⁻¹, and can hide a weak instability. A mode can be low because its atoms are heavy, so these shares needn't show which atom is held most loosely.", "A separate calculation of its harmonic spectrum, by frozen waves, found no imaginary mode at its own wavevectors."]}, "run_times": {"this_property": ["Drawing of randomly displaced supercells: 4 s on 4 vCPUs (AMD EPYC).", "r²SCAN+U+rVV10 single point, 74 runs (spin-polarised): from 19 s (90 atoms, 3 k-points) to 2.0 min (150 atoms, 8 k-points) on 16 vCPUs (AMD EPYC), summing to 59 min.", "PBEsol+U single point (30 atoms, 30 k-points, spin-polarised): 10 s on 16 vCPUs (AMD EPYC).", "PBEsol+U relaxation, 3 runs (30 atoms, spin-polarised): from 13 s (30 k-points, 2 steps) to 38 s (30 k-points, 11 steps) on 16 vCPUs (AMD EPYC), summing to 81 s.", "PBEsol+U single point with band energies, 2 runs (30 atoms, 96 k-points, spin-polarised): 32 s (bands at 22 k-points) and 43 s (bands at 69 k-points) on 16 vCPUs (AMD EPYC).", "PBEsol+U DFPT permittivity and Born charges with their ground state (30 atoms, 30 k-points, further k-points of its own for the field's response, spin-polarised): 54 s on 16 vCPUs (AMD EPYC).", "phono3py and FourPhonon, phonon Boltzmann transport with three-phonon scattering and randomly sampled four-phonon processes, after a fit of force constants to given forces (15 atoms, 495 three-phonon q-points): 7.2 min on 16 vCPUs (Intel Xeon).", "Together these used 19 vCPU-hours."]}}